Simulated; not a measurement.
{"formula": "Na2Ca3Br8", "space_group": "C2/m", "property": "relaxed structure and formation energy", "method": {"name": "r²SCAN+rVV10", "program": "dft"}, "notes": ["A learned potential took the relaxation's first steps, and DFT finished it. No distortion of lower symmetry was looked for, except any that an order of spins or orbitals brings, so the crystal may be unstable against one.", "The hull is built from a list of measured and predicted phases of these elements, in the same method. Most of those were relaxed by a learned potential and then loosely by DFT, which in a few left the potential's cell as it was.", "A label such as Ca1 counts that element's sites, in the structure's order.", "The formation energy is relative to bcc Na, fcc Ca and solid Br₂.", "Our list of phases has no other structure of this formula, so none was compared.", "The gap of a halide in r²SCAN+rVV10 is typically 25 to 35% too narrow, by our tests."], "caution": "Some of these results are doubtful; see the notes after them.", "values": {"formation_energy_eV_per_atom": -2.126, "energy_above_hull_meV_per_atom": 19, "cohesive_energy_eV_per_atom": 3.72, "band_gap_eV": 5.24, "gap_is_direct": true, "least_direct_gap_eV": 5.24, "density_g_per_cm3": 3.28, "volume_Å3_per_atom": 31.34, "magnetic_order": "none", "dimensions_of_bonding": 3, "is_polar": false, "nearest_neighbours_Å": {"Na–Br": 2.82, "Ca–Br": 2.83}, "neighbours": {"Na": "6 Br (5 at 2.82 to 3.01 and 1 at 3.47 Å) [NaBr₆ octahedron, uneven bonds, angles 79 to 104°]", "Ca1": "6 Br (2 at 2.86 and 4 at 2.87 Å) [CaBr₆ octahedron, angles 86 to 94°]", "Ca2": "6 Br (2 at 2.83, 2 at 2.91 and 2 at 2.95 Å) [CaBr₆ octahedron, angles 86 to 94°]", "Br1": "3 Ca (1 at 2.86 and 2 at 2.95 Å) and 1 Na at 3.47 Å", "Br2": "1 Na at 2.82 Å and 2 Ca at 2.83 Å", "Br3": "2 Ca at 2.87 and 2.91 Å and 2 Na at 2.88 and 3.01 Å"}, "shortest_distances_of_other_pairs_Å": {"Na–Ca": 3.79}, "lowest_mixture_of_other_formulas": [{"formula": "CaBr2", "space_group": "R-3m", "share_of_atoms": 0.692, "formation_energy_eV_per_atom": -2.298, "structure_is_from": "Alexandria"}, {"formula": "NaBr", "space_group": "Fm-3m", "share_of_atoms": 0.308, "formation_energy_eV_per_atom": -1.8, "structure_is_from": "the Materials Project"}], "energy_above_that_mixture_meV_per_atom": 19}, "structure": {"cell": {"a": 13.383, "b": 8.446, "c": 7.217, "beta": 92.49}, "sites": [["Na", "4i", 0.2825, 0, 0.9769], ["Ca", "2a", 0, 0, 0], ["Ca", "4h", 0, 0.2547, 0.5], ["Br", "4i", 0.1198, 0, 0.3385], ["Br", "4i", 0.3789, 0, 0.6369], ["Br", "8j", 0.126, 0.2319, 0.8375]], "relaxed_in": "r²SCAN+rVV10", "before_relaxation": {"source": "a calculated one from the Alexandria database", "space_group": "C2/m", "cell": {"a": 14.408, "b": 8.521, "c": 7.438, "beta": 100.15}, "sites": [["Na", "4i", 0.2837, 0, 0.9124], ["Ca", "2a", 0, 0, 0], ["Ca", "4h", 0, 0.2547, 0.5], ["Br", "4i", 0.1092, 0, 0.367], ["Br", "4i", 0.3849, 0, 0.6089], ["Br", "8j", 0.1201, 0.2323, 0.8646]]}}, "notes_on_the_results": {"notes": ["The crystal's relaxation moved far from the starting structure.", "Through its 6 Br, Na shares a face with 1 Ca, edges with 2 Na, and corners with 10 Ca. Through its 6 Br, Ca1 shares faces with 2 Na, edges with 4 Ca, and corners with 4 Na. Through its 6 Br, Ca2 shares edges with 4 Ca, and corners with 8 Na.", "The CaBr₂ in the mixture lies 7 meV per atom below a measured form, which is in space group Pnnm (COD 4031227).", "No moments survive from a start with parallel spins.", "The band gap is direct, at Γ."], "on_the_method": {"known_error": "On compounds with a large volume per atom in our tests, it missed measured formation enthalpies by 0.06 eV per atom and volumes by 1.7% on average. Its competing phases and elements may have used any of our builds. Put on one zero, their energies agreed within 0.13 meV per atom in nine of ten, but about one magnetic run in fifty ended in another state."}}, "run_times": {"relaxation_and_ground_state": ["The learned potential PET-MAD, first guess at the structure, which DFT may not use (13 atoms): 13 s on 4 vCPUs (AMD EPYC).", "r²SCAN+rVV10 single point (13 atoms, 24 k-points, spin-polarised): 12 s on 4 vCPUs (Intel Xeon).", "r²SCAN+rVV10 single point (13 atoms, 96 k-points): 8 s on 16 vCPUs (AMD EPYC).", "r²SCAN+rVV10 relaxation, 2 runs (13 atoms): 5 s (30 k-points, 2 steps) and 11 s (24 k-points, 7 steps) on 16 vCPUs (AMD EPYC).", "r²SCAN+rVV10 single point with band energies (13 atoms, 30 k-points, bands at 65 k-points): 9 s on 16 vCPUs (AMD EPYC).", "r²SCAN+rVV10 single point with band energies (13 atoms, 30 k-points, bands at 5 k-points): 11 s on 4 vCPUs (AMD EPYC).", "Together these used 11 vCPU-minutes."]}}